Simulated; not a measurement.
{"formula": "RaMn(AsO4)2", "space_group": "C2/m", "property": "effective masses", "method": {"name": "r²SCAN+U without spin–orbit coupling or phonons, as the bare bands' conductivity masses, averaged over each edge's carriers at 300 K", "program": "The DFT code and BoltzTraP2 26.3.1"}, "notes": ["A carrier's mass is the harmonic mean over directions.", "The distance to the next band is the least at one k-point, among the states within 0.1 eV of the edge.", "The masses are averaged over magnetic domains.", "The moments are held in their order, which a real crystal may have lost at 300 K. Another order, even of nearly the same energy, can halve or double a heavy mass.", "Values are capped at 50 mₑ. A heavier mass is only rough, and the interpolation's noise can make it far too light.", "These masses can depend strongly on the U, and with the same U two codes differed by a quarter in one of our tests. Real carriers in such a crystal may hop as small polarons, which are left out.", "The remaining notes are on the crystal's structure and ground state.", "Nearly all the compounds of Ra from which the hull is built are copies of like elements' compounds, so a missing competing phase is likelier than usual.", "In our tests on oxides, the gap in r²SCAN with a U missed measured ones by 0.5 eV on average, and was about as often too wide as too narrow.", "r²SCAN+U can choose the wrong magnetic order, or give one to a crystal that really has none."], "caution": "Some of these results are doubtful; see the notes after them.", "values": {"electron_mass_mₑ": 14, "electron_masses_by_direction_mₑ": {"along b": 9.1, "along [10−1]": 10, "at 3° from [101]": "over 50"}, "electron_density_of_states_mass_mₑ": 16, "effective_density_of_conduction_states_at_300_K_per_cm3": 1.6e+21, "distance_to_the_next_conduction_band_of_its_spin_eV": 0.02, "hole_mass_mₑ": 6.4, "hole_masses_by_direction_mₑ": {"along b": 3.6, "at 4° from a": 5.9, "at 4° from the normal to the ab plane": 49}, "hole_density_of_states_mass_mₑ": 10, "effective_density_of_valence_states_at_300_K_per_cm3": 8.2e+20, "distance_to_the_next_valence_band_of_its_spin_eV": 0.1}, "structure": {"cell": {"a": 8.174, "b": 5.351, "c": 7.953, "beta": 95.27}, "sites": [["Ra", "2a", 0, 0, 0], ["Mn", "2c", 0, 0, 0.5], ["As", "4i", 0.3722, 0, 0.6869], ["O", "4i", 0.229, 0, 0.5215], ["O", "4i", 0.318, 0, 0.8835], ["O", "8j", 0.003, 0.2447, 0.3264]], "relaxed_in": "r²SCAN+U (U = 1.7 eV on Mn)", "starting_structure": "a guess, made by putting other elements into another crystal's structure, with its cell estimated from like compounds, by learned potentials and a fit to DFT's volumes"}, "ground_state": {"method": "r²SCAN+U", "program": "dft", "energy_above_hull_meV_per_atom": 0, "magnetic_order": "antiferromagnetic"}, "notes_on_the_results": {"notes": ["Electrons: 9.06 mₑ along b, 10.4 along [10−1] and 260 at 3° from [101], with a harmonic mean of 14.3. Their density-of-states mass, with all bands and valleys, is 15.7 mₑ. At the edge's own wavevector, the next band of its spin lies 0.21 eV higher. Among the states within 0.1 eV of the edge, that vertical distance falls to about 0.02 eV.", "The magnetic cell is twice as large as the crystal's primitive cell. That folds the bands, so the next band can be the same one, brought from another wavevector."], "on_the_method": {"known_error": "We have no test on magnets or on bands as narrow as its electrons' and holes', whose masses depend strongly on the functional and the U, and whose real carriers often hop as small polarons."}}, "run_times": {"this_property": ["r²SCAN+U single point with band energies, 6 runs (24 atoms, 120 k-points, spin-polarised): from 91 s (bands at 20 k-points) to 18 min (bands at 320 k-points) on 16 vCPUs (Intel Xeon), summing to 38 min.", "BoltzTraP2, band interpolation and Boltzmann transport (24 atoms, 12 bands, 377 irreducible k-points): 11 s on 4 vCPUs (AMD EPYC).", "Together these used 10 vCPU-hours."]}}